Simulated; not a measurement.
{"formula": "CmSb3O9", "space_group": "Cmcm", "property": "band gap", "method": {"name": "HSE06, without phonons or spin–orbit coupling, but for the values that name the coupling", "program": "dft", "known_error": "We have no test on such magnets, and in our tests on four magnetic dioxides of actinides HSE06 missed the measured gap by 0.3 eV on average."}, "notes": ["That is with the moments along c, and is only an estimate, since a magnet's band edges may be other states in the two methods.", "Coordinates of k are in the reciprocal axes of the conventional cell.", "The remaining notes are on the crystal's structure and ground state.", "Nearly all the compounds of Cm from which the hull is built are copies of like elements' compounds, so a missing competing phase is likelier than usual.", "r²SCAN can choose the wrong magnetic order, or give one to a crystal that really has none."], "caution": "The crystal's structure or ground state is in some doubt; see the notes after the results.", "values": {"band_gap_eV": 3.34, "gap_type": "direct", "valence_top_at": "Γ", "conduction_bottom_at": "Γ", "least_direct_gap_eV": 3.34, "band_gap_with_spin_orbit_eV": 3.26}, "structure": {"cell": {"a": 6.561, "b": 8.837, "c": 11.656}, "sites": [["Cm", "4c", 0, 0.2525, 0.25], ["Sb", "4a", 0, 0, 0], ["Sb", "8f", 0, 0.3781, 0.5925], ["O", "4c", 0, 0.5533, 0.25], ["O", "8f", 0, 0.1629, 0.6173], ["O", "8f", 0, 0.3945, 0.0745], ["O", "16h", 0.1953, 0.1135, 0.1008]], "relaxed_in": "r²SCAN", "starting_structure": "a guess, made by putting other elements into another crystal's structure, with its cell estimated from like compounds, by learned potentials and a fit to DFT's volumes"}, "ground_state": {"method": "r²SCAN", "program": "dft", "energy_above_hull_meV_per_atom": 0, "band_gap_eV": 2.26, "band_gap_with_spin_orbit_eV": 2.18, "magnetic_order": "antiferromagnetic", "kind_of_order_is_decided_in_this_method": false}, "notes_on_the_results": {"notes": ["The valence bands are as high at the zone-boundary point k = (0, 0, 0.5), to within 0.01 eV.", "The gap with spin–orbit coupling is HSE06's, less the 0.08 eV that the coupling takes from the gap in r²SCAN on this structure.", "The remaining notes are on the crystal's structure and ground state.", "The magnetic order is undecided, since the lowest states are too close to rank with confidence.", "The gap depends on the order: in r²SCAN and on the same k-points, another state, with a net moment of 7.0 μB per formula unit, has a gap that is 0.09 eV narrower."]}, "run_times": {"this_property": ["HSE06 single point (26 atoms, 32 k-points, spin-polarised): 6.4 min on 16 vCPUs (Intel Xeon)."]}}